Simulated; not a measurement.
{"formula": "Ba2GaSn3", "space_group": "Pmm2", "property": "Bader charges", "method": {"name": "r²SCAN, with Bader's analysis of the density", "program": "our DFT code", "known_error": "In our tests on over 100 crystals, our DFT code's and VASP's mean charges of an element differed by 0.01 e in the median, and by about 0.3 e at most, in perchlorates, where our DFT code's match a calculation with all the electrons."}, "notes": ["A Bader charge is not an oxidation state: in a salt it's usually smaller, and in an alloy it also counts how the atoms share the space.", "Our own script averages the atoms' charges, and gives any maximum of the density on a bond between two like atoms of a non-metal or metalloid to those atoms.", "Electrons between the atoms, as in an electride, count as an atom's unless the density has a maximum there.", "The values leave out spin–orbit coupling."], "caution": "The crystal's structure or ground state is in some doubt; see the notes after the results.", "values": {"mean_charges_e": {"Ba": 1.24, "Ga": -0.44, "Sn": -0.68}, "mean_basin_volumes_Å3": {"Ba": 30.7, "Ga": 29.4, "Sn": 38.0}}, "structure": {"cell": {"a": 4.671, "b": 5.071, "c": 8.639}, "sites": [["Ba", "1a", 0, 0, 0], ["Ba", "1c", 0.5, 0, 0.4961], ["Ga", "1b", 0, 0.5, 0.6648], ["Sn", "1b", 0, 0.5, 0.3526], ["Sn", "1d", 0.5, 0.5, 0.1593], ["Sn", "1d", 0.5, 0.5, 0.8157]], "relaxed_in": "r²SCAN", "starting_structure": "a calculated one from the Alexandria database"}, "ground_state": {"method": "r²SCAN", "program": "our DFT code", "energy_above_hull_meV_per_atom": 81, "magnetic_order": "none"}, "notes_on_the_results": {"notes": ["The remaining notes are on the crystal's structure and ground state.", "Another structure of this formula, one from Alexandria in space group Cm, lies 62 meV per atom below the crystal."]}, "run_times": {"this_property": ["Our DFT code, r²SCAN single point with Bader charges (6 atoms, 432 k-points): 26 s on 4 vCPUs (Intel Xeon)."]}}